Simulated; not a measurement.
{"formula": "CdAsP", "space_group": "I2_12_12_1", "property": "Raman spectrum", "method": {"name": "harmonic modes at Γ, from force constants, Born charges and Raman tensors by perturbation theory in r²SCAN, with Placzek's formula for a powder's areas at 532 nm and 300 K, off resonance", "program": "The DFT code, with our own scripts for the modes, their symmetries and their areas", "known_error": "In our tests on 40 insulators, half of 110 measured Raman lines were met within 1.4%, and nine in ten within 7%; the line of largest area was the one that is measured strongest in 8 of 10 crystals (whose spectra we took from memory), and no efficiency was set against a measured one."}, "notes": ["Strongest means of largest area. Widths aren't calculated, and a narrow line may stand taller.", "Only a few kinds of bond are examined in naming a mode's motion, so it may also stretch others.", "Polar modes are given at their transverse frequencies, with only the Raman area that is scattered within about 15 cm⁻¹ of those. Their longitudinal and oblique waves scatter at other frequencies, and are left out of the lines, the total and the shares.", "Stability away from Γ wasn't calculated."], "caution": "Some of these results are doubtful; see the notes after them.", "structure": {"cell": {"a": 4.594, "b": 7.627, "c": 8.175}, "sites": [["Cd", "4a", 0.1351, 0, 0.25], ["As", "4b", 0.25, 0.5579, 0], ["P", "4c", 0, 0.25, 0.6711]], "relaxed_in": "r²SCAN", "starting_structure": "a calculated one from the Materials Project"}, "values": {"lines_allowed_by_symmetry": 15, "strongest_line_cm-1": 327, "strongest_line_percent_of_area": 37, "strongest_line_efficiency_1e-9_per_cm_per_sr": 3700, "total_efficiency_1e-9_per_cm_per_sr": 9800, "lines": [{"frequency_cm-1": 58, "symmetry": "B1", "area_percent_of_strongest": "<1", "kinetic_energy_and_motion": "Cd 72%, As 16%"}, {"frequency_cm-1": 59, "symmetry": "B2", "area_percent_of_strongest": "<1", "kinetic_energy_and_motion": "Cd 70%, As 25%"}, {"frequency_cm-1": 101, "symmetry": "B3", "area_percent_of_strongest": 3, "kinetic_energy_and_motion": "As 55%, Cd 28%, P 17%"}, {"frequency_cm-1": 112, "symmetry": "A", "area_percent_of_strongest": 2, "kinetic_energy_and_motion": "Cd 96%"}, {"frequency_cm-1": 123, "symmetry": "B2", "area_percent_of_strongest": 6, "kinetic_energy_and_motion": "Cd 74%, As 22%"}, {"frequency_cm-1": 137, "symmetry": "B1", "area_percent_of_strongest": 3, "kinetic_energy_and_motion": "Cd 68%, As 23%"}, {"frequency_cm-1": 172, "symmetry": "A", "area_percent_of_strongest": 15, "kinetic_energy_and_motion": "As 83%"}, {"frequency_cm-1": 187, "symmetry": "B3", "area_percent_of_strongest": 12, "kinetic_energy_and_motion": "As 82%, Cd 16%"}, {"frequency_cm-1": 198, "symmetry": "B1", "area_percent_of_strongest": 2, "kinetic_energy_and_motion": "As 92%"}, {"frequency_cm-1": 278, "symmetry": "B3", "area_percent_of_strongest": 66, "kinetic_energy_and_motion": "P 85%"}, {"frequency_cm-1": 317, "symmetry": "B2", "area_percent_of_strongest": 3, "kinetic_energy_and_motion": "P 96%"}, {"frequency_cm-1": 321, "symmetry": "B1", "area_percent_of_strongest": 25, "kinetic_energy_and_motion": "P 65%, As 35%; stretches As–P"}, {"frequency_cm-1": 327, "symmetry": "A", "area_percent_of_strongest": 100, "kinetic_energy_and_motion": "P 86%; stretches As–P"}, {"frequency_cm-1": 362, "symmetry": "B2", "area_percent_of_strongest": 18, "kinetic_energy_and_motion": "P 80%, As 19%; stretches As–P"}, {"frequency_cm-1": 365, "symmetry": "B3", "area_percent_of_strongest": 11, "kinetic_energy_and_motion": "P 81%, As 19%; stretches As–P"}], "optical_modes_by_where_symmetry_allows_them": {"Raman": "3A", "Raman and infrared": "4B1 + 4B2 + 4B3"}, "mean_electronic_permittivity": 11.0}, "ground_state": {"method": "r²SCAN", "program": "dft", "energy_above_hull_meV_per_atom": 30, "magnetic_order": "none"}, "notes_on_the_results": {"notes": ["The line at 278 cm⁻¹ is 66% as strong as the strongest, so the calculation's error could make them change places.", "In the vibration at 327 cm⁻¹, with the largest move of an atom taken as 0.1 Å, the first-order changes of length include +0.08 Å for As–P (2.33 Å long) and −0.03 Å for Cd–P (2.62 Å long).", "With a least direct gap of only 1.43 eV in r²SCAN, the Raman strengths are rough, and in our test a gap of 1.2 eV gave ZnO the wrong strongest line. They grow fast as a gap narrows, so any error in the gap shows in them, and a laser of 2.33 eV that is near the real gap, or above it, gives other strengths, by resonance.", "The remaining notes are on the crystal's structure and ground state.", "At its size, the gap in r²SCAN is typically 20 to 40% too narrow, by our tests, and can be under half the real one."]}, "run_times": {"this_property": ["r²SCAN DFPT Γ-point phonons, permittivity and Born charges with their ground state (6 atoms, 160 k-points, 640-point k-mesh for the density and further k-points of its own for the field's response): 50 s on 16 vCPUs (AMD EPYC).", "r²SCAN DFPT Raman tensors and χ⁽²⁾ with their ground state (6 atoms, 5×5×5 k-mesh, 12×12×12 k-mesh for the density and further k-points of its own for the field's response): 5.8 min on 16 vCPUs (AMD EPYC).", "Together these used 1.8 vCPU-hours."]}}